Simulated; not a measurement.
{"formula": "BiFeSc2O6", "space_group": "R3", "property": "electric field gradients and quadrupole couplings", "method": {"name": "r²SCAN+U (U = 2.5 eV on Fe)", "program": "dft", "known_error": "In our tests on 74 crystals, none a known magnet or with a U, 83 quadrupole couplings lay typically 10% from the measured ones, but small ones can be far off, and in four salts with nearly degenerate d orbitals Fe's Mössbauer splittings were mostly 1.6 to 3 times too large."}, "notes": ["The gradients are for atoms at rest. Vzz is the tensor's principal value of largest size. A coupling is the size of eQVzz/h, for the isotope's tabulated quadrupole moment Q (Stone, IAEA, INDC(NDS)-0833, 2021, and for Bi arXiv:2503.19488). A site's number counts its element's sites in the structure's order. The gradients are calculated with harder PAW data than usual, which can change the gradients at elements other than Bi by about a tenth.", "Spin–orbit coupling is left out, which can move the gradients at and beside Bi. In our tests it moved some heavy elements' by next to nothing, and Bi's in Bi₂Se₃ by over half.", "The gradients are those of the magnetic state, whose order, uneven filling of the orbitals or slight distortion can give a site a gradient or an asymmetry that the structure's symmetry forbids. Where it makes a site's atoms differ, the largest is given. An NQR line leaves out the hyperfine field of that order, which would split it.", "The remaining notes are on the crystal's structure and ground state.", "In our tests on oxides, the gap in r²SCAN with a U missed measured ones by 0.5 eV on average, and was about as often too wide as too narrow.", "With spin–orbit coupling a gap in r²SCAN+U is usually too narrow, so it needn't be nearer the real one than the gap without.", "r²SCAN+U can choose the wrong magnetic order, or give one to a crystal that really has none."], "values": {"sites": {"Bi": {"Vzz_1e21_V_per_m2": 16.9, "asymmetry": 0.01, "Vzz_axis": "along c", "isotope": "209Bi", "quadrupole_coupling_size_MHz": 172, "highest_NQR_line_MHz": 28.7}, "Fe": {"Vzz_1e21_V_per_m2": 1.07, "asymmetry": 0.02}, "Sc1": {"Vzz_1e21_V_per_m2": 0.61, "asymmetry": 0.0, "isotope": "45Sc", "quadrupole_coupling_size_MHz": 3.22, "highest_NQR_line_MHz": 0.691}, "Sc2": {"Vzz_1e21_V_per_m2": 1.96, "asymmetry": 0.0, "isotope": "45Sc", "quadrupole_coupling_size_MHz": 10.5, "highest_NQR_line_MHz": 2.24}, "O1": {"Vzz_1e21_V_per_m2": 4.37, "asymmetry": 0.39, "isotope": "17O", "quadrupole_coupling_size_MHz": 2.71, "highest_NQR_line_MHz": 0.789}, "O2": {"Vzz_1e21_V_per_m2": 3.24, "asymmetry": 0.32, "isotope": "17O", "quadrupole_coupling_size_MHz": 2.0, "highest_NQR_line_MHz": 0.59}}}, "structure": {"cell": {"a": 5.441, "c": 14.406}, "sites": [["Bi", "3a", 0, 0, 0], ["Fe", "3a", 0, 0, 0.4822], ["Sc", "3a", 0, 0, 0.2728], ["Sc", "3a", 0, 0, 0.7813], ["O", "9b", 0.017, 0.6686, 0.5416], ["O", "9b", 0.0312, 0.4156, 0.0475]], "relaxed_in": "r²SCAN+U (U = 2.5 eV on Fe)", "starting_structure": "a calculated one from the Alexandria database"}, "ground_state": {"method": "r²SCAN+U", "program": "dft", "energy_above_hull_meV_per_atom": 98, "magnetic_order": "antiferromagnetic"}, "notes_on_the_results": {"notes": ["By Löwdin's projections, Bi's p orbital along the axis of Vzz holds 0.53 electrons, and the two across it 0.54 each on average. These counts move charge from anions to cations, so they compare only between sites with like neighbours, and to about 0.03 electron. In our tests an imbalance of under 0.2 electron followed the gradient poorly."]}, "run_times": {"this_property": ["r²SCAN+U single point with electric field gradients (20 atoms, 200 k-points, spin-polarised, 800 eV cutoff): 99 s on 16 vCPUs (AMD EPYC).", "r²SCAN+U single point (20 atoms, 200 k-points, spin-polarised): 63 s on 16 vCPUs (AMD EPYC).", "Together these used 43 vCPU-minutes."]}}